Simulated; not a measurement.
{"formula": "La2SiO5", "space_group": "C2/c", "property": "Bader charges", "method": {"name": "r²SCAN, with Bader's analysis of the density", "program": "our DFT code", "known_error": "In our tests on over 100 crystals, our DFT code's and VASP's mean charges of an element differed by 0.01 e in the median, and by about 0.3 e at most, in perchlorates, where our DFT code's match a calculation with all the electrons."}, "notes": ["Sites are numbered by element in the order of the structure's list, and are given only where an element's atoms differ by 0.05 e or more.", "A Bader charge is not an oxidation state: in a salt it's usually smaller, and in an alloy it also counts how the atoms share the space.", "Our own script averages the atoms' charges, and gives any maximum of the density on a bond between two like atoms of a non-metal or metalloid to those atoms.", "The remaining notes are on the crystal's structure and ground state.", "The gap in r²SCAN is typically 20 to 30% too narrow, by our tests."], "caution": "The crystal's structure or ground state is in some doubt; see the notes after the results.", "structure": {"cell": {"a": 14.846, "b": 7.052, "c": 11.072, "beta": 121.6}, "sites": [["La", "8f", 0.0369, 0.2495, 0.4628], ["La", "8f", 0.1461, 0.1235, 0.8313], ["Si", "8f", 0.1787, 0.4153, 0.3126], ["O", "8f", 0.0167, 0.0891, 0.8947], ["O", "8f", 0.0964, 0.5143, 0.1589], ["O", "8f", 0.118, 0.2203, 0.3124], ["O", "8f", 0.1913, 0.4448, 0.9386], ["O", "8f", 0.2067, 0.13, 0.6649]], "relaxed_in": "r²SCAN", "starting_structure": "a calculated one from the Alexandria database"}, "values": {"mean_charges_e": {"La": 2.2, "Si": 3.3, "O": -1.54}, "charges_of_unlike_sites_e": {"O1": -1.36, "O2": -1.59, "O3": -1.58, "O4": -1.59, "O5": -1.59}, "mean_basin_volumes_Å3": {"La": 19.0, "Si": 2.9, "O": 16.5}}, "ground_state": {"method": "r²SCAN", "program": "our DFT code", "energy_above_hull_meV_per_atom": 23, "magnetic_order": "none"}, "notes_on_the_results": {"notes": ["The remaining notes are on the crystal's structure and ground state.", "The crystal lies 23 meV per atom above another structure of this formula, one from the Materials Project in space group P2_1/c."]}, "run_times": {"this_property": ["Our DFT code, r²SCAN single point with Bader charges (32 atoms, 100 k-points): 24 s on 16 vCPUs (AMD EPYC)."]}}